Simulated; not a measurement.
{"formula": "Nb3B3C", "space_group": "Cmcm", "property": "surface energy and work function", "of": {"face": "(1 1 0)", "termination": "Nb, with Nb at 0.29 Å and C at 0.54 Å beneath it as cut"}, "method": {"name": "r²SCAN on a slab", "program": "dft", "known_error": "In our r²SCAN tests, work functions were 0.2 eV too low on average and up to 0.7 (37 faces of 16 crystals), and five elements' mean surface energies within 21% of measurement; compounds' are untested."}, "notes": ["The surface stress is rough: in our test on one face of a metal, it went from 0.8 to 1.9 N/m with the mesh and the thickness.", "The cut breaks 39.8 Nb–B (2.35 to 2.49 Å), 31.0 Nb–Nb (3.11 to 3.27 Å) and 8.8 Nb–C (2.26 Å) bonds per nm², for the two new faces together.", "The slab is bare and stoichiometric. A learned potential (PET-OMat) chose its cut and starting positions, from which r²SCAN relaxed it. A reconstruction may have been missed, and no other thickness was tried."], "structure": {"cell": {"a": 3.265, "b": 28.697, "c": 3.131}, "sites": [["Nb", "4c", 0, 0.0468, 0.25], ["Nb", "4c", 0, 0.7126, 0.25], ["Nb", "4c", 0, 0.862, 0.25], ["B", "4c", 0, 0.421, 0.25], ["B", "4c", 0, 0.4845, 0.25], ["B", "4c", 0, 0.6124, 0.25], ["C", "4c", 0, 0.7877, 0.25]], "relaxed_in": "r²SCAN", "starting_structure": "a measured one from the Crystallography Open Database", "slab": {"atoms": 56, "thickness_A": 13.0, "surface_cell": {"a": 3.13, "b": 14.44, "gamma": 90.0}}}, "values": {"surface_energy_J_per_m2": 3.47, "work_function_eV": 4.02, "tensile_surface_stress_averaged_over_directions_N_per_m": 1.4, "outer_atoms_move_out_from_slab_middle_A": {"Nb": -0.16}}, "ground_state": {"method": "r²SCAN", "program": "dft", "energy_above_hull_meV_per_atom": 2, "magnetic_order": "none"}, "run_times": {"this_property": ["The learned potential PET-OMat, first guess at the structure, which DFT may not use (14 atoms): 9 s on 4 vCPUs (AMD EPYC).", "The learned potential PET-OMat, screening and relaxations of candidate slabs, 4 runs: from 35 s (at most 112 atoms, 1 face) to 2.4 min (at most 112 atoms, 13 faces) on 16 vCPUs, summing to 5.5 min.", "r²SCAN relaxation in a fixed cell, 3 runs (cell with vacuum): from 19 s (14 atoms, 144 k-points, 6 steps) to 67 s (56 atoms, 36 k-points, 7 steps) on 16 vCPUs (AMD EPYC), summing to 2.3 min.", "r²SCAN single point, 6 runs: from 13 s (14 atoms, 306 k-points, cell with vacuum) to 85 s (56 atoms, 68 k-points, cell with vacuum) on 16 vCPUs (AMD EPYC), summing to 4.0 min.", "Together these used 3.2 vCPU-hours.", "These runs were for 3 cuts of its faces together."]}}